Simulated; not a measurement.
{"formula": "SrAuInGa2", "space_group": "Imm2", "property": "relaxed structure and formation energy", "method": {"name": "r²SCAN", "program": "dft", "known_error": "On alloys and other crystals with few anions or none in our tests, it missed measured formation enthalpies by 0.05 eV per atom and volumes by 1.5% on average. Its competing phases and elements may have used any of our builds. Put on one zero, their energies agreed within 0.13 meV per atom in nine of ten, but about one magnetic run in fifty ended in another state."}, "notes": ["A learned potential took the relaxation's first steps, and DFT finished it. No distortion of lower symmetry was looked for, except any that an order of spins or orbitals brings, so the crystal may be unstable against one.", "The values with spin–orbit coupling rest on a further run, with no atom moved. All the others leave it out.", "The hull is built from a list of measured and predicted phases of these elements, in the same method. Most of those were relaxed by a learned potential and then loosely by DFT, which in a few left the potential's cell as it was.", "In our tests the cohesive energies of 22 transition metals missed by 0.4 eV per atom on average, and a compound carries its elements' errors in proportion.", "The states at the Fermi level are averaged over about 0.1 eV.", "A label such as Ga1 counts that element's sites, in the structure's order.", "The formation energy is relative to fcc Sr (ferromagnetic in r²SCAN, unlike the real metal; the moments lower that metal by about 8 meV per Sr atom), fcc Au, tetragonal In and α-Ga.", "Our list of phases has no other structure of this formula, so none was compared."], "structure": {"cell": {"a": 4.431, "b": 4.436, "c": 11.586}, "sites": [["Sr", "2a", 0, 0, 0], ["Au", "2a", 0, 0, 0.3902], ["In", "2b", 0, 0.5, 0.7485], ["Ga", "2a", 0, 0, 0.6093], ["Ga", "2b", 0, 0.5, 0.2519]], "relaxed_in": "r²SCAN", "before_relaxation": {"source": "a calculated one from the Alexandria database", "space_group": "Imm2", "cell": {"a": 4.51, "b": 4.548, "c": 11.548}, "sites": [["Sr", "2a", 0, 0, 0], ["Au", "2a", 0, 0, 0.3884], ["In", "2b", 0, 0.5, 0.7461], ["Ga", "2a", 0, 0, 0.6095], ["Ga", "2b", 0, 0.5, 0.2523]]}}, "values": {"formation_energy_eV_per_atom": -0.568, "energy_above_hull_meV_per_atom": 15, "cohesive_energy_eV_per_atom": 3.23, "band_gap_eV": 0.0, "states_at_fermi_level_per_eV_per_atom": 0.32, "unenhanced_sommerfeld_coefficient_mJ_per_K2_per_mol_of_atoms": 0.76, "density_g_per_cm3": 7.86, "volume_Å3_per_atom": 22.78, "magnetic_order": "none", "formation_energy_with_spin_orbit_eV_per_atom": -0.577, "band_gap_with_spin_orbit_eV": 0.0, "states_at_fermi_level_with_spin_orbit_per_eV_per_atom": 0.33, "dimensions_of_bonding": 3, "is_polar": true, "nearest_neighbours_Å": {"Au–Ga": 2.54, "In–Ga": 2.74, "Sr–Ga": 3.38}, "neighbours": {"Sr": "8 Ga (4 at 3.38, 2 at 3.63 and 2 at 3.67 Å), 4 Au at 3.38 Å and 4 In (2 at 3.63 and 2 at 3.66 Å)", "Au": "3 Ga (1 at 2.54 and 2 at 2.74 Å), 2 In at 2.76 Å and 4 Sr at 3.38 Å", "In": "6 Ga (2 at 2.74 and 4 at 3.14 Å), 2 Au at 2.76 Å and 4 Sr (2 at 3.63 and 2 at 3.66 Å) [distorted cuboctahedron]", "Ga1": "1 Au at 2.54 Å, 2 In at 2.74 Å, 2 Ga at 2.76 Å and 4 Sr at 3.38 Å", "Ga2": "2 Au at 2.74 Å, 2 Ga at 2.76 Å, 4 In at 3.14 Å and 4 Sr (2 at 3.63 and 2 at 3.67 Å) [distorted cuboctahedron]"}, "lowest_mixture_of_other_formulas": [{"formula": "SrAuGa3", "space_group": "Cmcm", "share_of_atoms": 0.667, "formation_energy_eV_per_atom": -0.593, "structure_is_by_analogy": true}, {"formula": "SrAuIn3", "space_group": "I4mm", "share_of_atoms": 0.333, "formation_energy_eV_per_atom": -0.565, "structure_is_from": "the Materials Project"}], "energy_above_that_mixture_meV_per_atom": 15}, "notes_on_the_results": {"notes": ["No moments survive from a start with parallel spins."]}, "run_times": {"relaxation_and_ground_state": ["The learned potential PET-MAD, first guess at the structure, which DFT may not use (5 atoms): 12 s on 4 vCPUs (AMD EPYC).", "r²SCAN single point, 4 runs (5 atoms): from 8 s (75 k-points, spin-polarised) to 18 s (864 k-points) on 4 vCPUs (AMD EPYC), summing to 49 s.", "r²SCAN relaxation (5 atoms, 432 k-points, 6 steps): 24 s on 4 vCPUs (AMD EPYC).", "r²SCAN relaxation (5 atoms, 864 k-points, 6 steps): 17 s on 16 vCPUs (AMD EPYC).", "r²SCAN single point with band energies (5 atoms, 392 k-points, bands at 306 k-points): 37 s on 4 vCPUs (AMD EPYC).", "r²SCAN single point with density of states (5 atoms, 243 k-points, 1,944-point k-mesh for the density of states): 21 s on 4 vCPUs (AMD EPYC).", "r²SCAN+SOC single point with density of states (5 atoms, 243 k-points, 1,944-point k-mesh for the density of states): 27 s on 16 vCPUs (AMD EPYC).", "Together these used 21 vCPU-minutes."]}}